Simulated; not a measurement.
{"molecule": "AlMe(NEt2)", "what": "The cross section and rate for the ionisation of (diethylamido)(methyl)aluminium by electrons, with its polarisability, in the gas", "formula": "C5H13AlN", "ligands": {"Me": "methyl", "NEt2": "diethylamido"}, "about": "Each species is calculated as one molecule in vacuum, in its lowest form found. Molecules are chosen to fill series, and some have never been made.", "series": ["The ions of MMe(NEt2), in the gas", "The ions of Al(NEt2)X, in the gas", "The ions of AlMeX, in the gas", "The ions of AlMeₙ(NEt2), in the gas", "The ions of AlMe₂₋ₙ(NEt2)ₙ, in the gas"], "method": {"structure": "The lowest form found of the neutral, a doublet, from starts that the learned potential OrbMol-v2 proposed. It was relaxed in ωB97X-D3(BJ), in PySCF.", "cross_section": "The binary-encounter-Bethe (BEB) model of Kim and Rudd (Phys. Rev. A 50, 3954), a formula with no fitted constant, on the binding and kinetic energies of Hartree–Fock orbitals from PySCF 2.15.1. Those are in def2-TZVP. The level with the largest share (97%) of the orbital that ωB97X-D3(BJ)'s ion lacks is moved to ωB97M-V's vertical ionisation energy, as is any that lies above that, and the others keep Hartree–Fock's energies, which are often too deep. The rates depend strongly on those levels, so they're rougher than the peak. It's the total over all the ions that a collision gives, but leaves out excitation followed by autoionisation. Orbitals of like energies are listed together. Atoms beyond Ne have that basis uncontracted, and SBKJC core potentials, after Huo and Kim (Chem. Phys. Lett. 319, 576). Ionisation from those cores is left out.", "on_G₀W₀'s_levels": "The same sum, on ωB97X-D3(BJ)'s orbitals in that basis, with their binding energies from PySCF's G₀W₀ (density-fitted, by analytic continuation), and with no level moved. Each estimates a band of the photoelectron spectrum, without spin–orbit coupling, though beyond about 20 eV a real band often breaks up into satellites. Levels that DFT puts deeper than 40 eV only keep DFT's energies, and are marked so. A level's make-up is Löwdin's, in the free atoms' orbitals. Each spin has levels of its own, which only roughly stand for the ion's multiplets.", "dipole_and_polarisability": "ωB97M-V without its VV10 term, in PySCF, with all electrons in x2c-TZVPPall and diffuse functions. The polarisability is the electronic part alone, from the dipole in small static fields."}, "checks_against_measurements": ["On 13 measured peak cross sections of main-group molecules (etchants, CO2 and halides of Si, Ga, Ge and Sn), BEB on Hartree–Fock's levels is off by a mean of 1.54 Å² (20.6%), and it misses the limits that were set beforehand (20% in values, 50% in their differences, and 85% of those with the right sign). Its mean signed error is -9.8%, and its largest is 3.71 Å². Its differences between related molecules are 38% off, and 10 of the 11 that are clearly not zero have the right sign. On those 13, BEB on G₀W₀'s levels is off by 22.7%, and misses the limits too. On 7 more (alcohols, oxides of nitrogen and C2H2), which are too few to judge, the two are off by 12.5% and 20.6%, or 16.1% and 19.5% with a rough value for SiMe4.", "The rates, and the cross sections away from the peak, aren't checked.", "On 240 measured photoelectron bands up to 20 eV, of 50 small closed-shell molecules with no metal (matched in order), G₀W₀ is off by a mean of 0.24 eV (1.6%) and at most 1.0 eV, which passes the limit of 3% that was set beforehand. On 58 measured first bands of closed shells, many with heavy atoms, G₀W₀ is off by a mean of 0.15 eV (1.3%) and at most 0.5 eV, which passes the limit of 3% that was set beforehand. Radicals' aren't checked.", "On 16 measured polarisabilities (of hydrides, halides, three metallocenes and OsO4), ωB97M-V is off by a mean of 0.31 Å³ (3.6%), which passes the limit of 6% that was set beforehand, as do its trends. It had no case like this one, so this counts as unchecked."], "vertical_ionisation_energy_eV": {"ωB97M-V": 6.9, "PBE0-D3(BJ)": 7.09, "r²SCAN-D4": 7.12, "B2GP-PLYP-D3(BJ)": 6.98, "CCSD(T)": 7.03}, "Hartree–Fock_orbitals_[binding_eV,kinetic_eV,electrons]": [[7.8, 14.8, 1, "moved to the ionisation energy"], [9.3, 40.3, 2], [11.1, 29.4, 1], [11.7, 33.6, 1], [12.4, 29.4, 1], [12.8, 26.2, 1], [12.9, 33.2, 2], [13.6, 32.6, 2], [13.8, 29.0, 2], [14.3, 27.4, 2], [14.5, 25.2, 4], [15.2, 34.1, 2], [15.5, 27.5, 4], [17.2, 27.5, 2], [17.9, 25.3, 2], [20.9, 36.8, 2], [23.2, 34.8, 2], [24.8, 31.9, 2], [26.1, 38.4, 2], [27.6, 36.3, 2], [32.0, 44.8, 2], [305.3, 435.9, 10], [422.3, 601.9, 2]], "BEB_cross_section_Å²": {"8 eV": 0.28, "10 eV": 0.858, "12 eV": 1.59, "15 eV": 3.27, "20 eV": 7.53, "30 eV": 13.6, "50 eV": 18.4, "70 eV": 19.2, "100 eV": 18.5, "200 eV": 14.4, "500 eV": 8.34, "1000 eV": 5.02}, "its_peak": {"eV": 70, "Å²": 19.2}, "BEB_rate_coefficient_for_Maxwellian_electrons_m³_per_s": {"kT = 2 eV": {"value": 1e-15, "with_the_methods'_highest_and_lowest_ionisation_energies": [9.4e-16, 1e-15]}, "kT = 3 eV": {"value": 5.8e-15, "with_the_methods'_highest_and_lowest_ionisation_energies": [5.4e-15, 5.8e-15]}, "kT = 5 eV": {"value": 3e-14, "with_the_methods'_highest_and_lowest_ionisation_energies": [2.9e-14, 3e-14]}, "kT = 10 eV": {"value": 1.4e-13, "with_the_methods'_highest_and_lowest_ionisation_energies": [1.4e-13, 1.4e-13]}}, "on_G₀W₀'s_levels": {"G₀W₀_levels_[binding_eV,kinetic_eV,electrons,make-up]": [[7.4, 16.1, 1, "46% Al 3p, 31% Al 3s"], [8.4, 40.9, 2, "68% N 2p"], [10.5, 32.8, 1, "53% C 2p, 20% N 2p"], [10.8, 35.3, 1, "48% C 2p, 24% N 2p"], [11.8, 27.9, 1, "52% C 2p, 31% H 1s"], [12.1, 26.7, 1, "55% C 2p, 30% H 1s"], [12.2, 33.5, 2, "49% C 2p, 39% H 1s"], [12.8, 31.8, 3, "63% C 2p, 26% H 1s"], [13.0, 30.0, 1, "53% C 2p, 39% H 1s"], [13.5, 27.8, 2, "52% C 2p, 36% H 1s"], [13.8, 25.7, 4, "59% C 2p, 37% H 1s"], [14.0, 34.4, 2, "65% C 2p"], [14.5, 28.1, 4, "59% C 2p, 28% H 1s"], [15.9, 28.1, 2, "57% C 2p, 21% H 1s"], [16.5, 25.3, 2, "52% C 2p, 20% H 1s"], [18.7, 37.7, 2, "32% H 1s, 28% C 2p"], [20.8, 35.8, 2, "36% C 2s, 32% H 1s"], [21.8, 32.7, 2, "52% C 2s, 38% H 1s"], [22.8, 39.4, 2, "41% C 2s, 26% H 1s"], [24.2, 37.3, 2, "58% C 2s, 26% H 1s"], [27.2, 45.3, 2, "39% N 2s, 30% C 2s"], [279.4, 435.5, 10, "99% C 1s", "DFT's"], [391.3, 601.4, 2, "100% N 1s", "DFT's"]], "BEB_cross_section_Å²": {"8 eV": 0.118, "10 eV": 0.798, "12 eV": 1.64, "15 eV": 3.95, "20 eV": 8.85, "30 eV": 15.6, "50 eV": 20.6, "70 eV": 21.4, "100 eV": 20.4, "200 eV": 15.8, "500 eV": 9.08, "1000 eV": 5.46}, "its_peak": {"eV": 68, "Å²": 21.4}, "BEB_rate_coefficient_for_Maxwellian_electrons_m³_per_s": {"kT = 2 eV": 1e-15, "kT = 3 eV": 6.2e-15, "kT = 5 eV": 3.4e-14, "kT = 10 eV": 1.6e-13}, "agreement": "Its first level, at 7.41 eV, is 7% above ωB97M-V's vertical ionisation energy. Its peak is 11% above that on Hartree–Fock's levels, and its rate at kT = 3 eV is 8% above theirs."}, "in_ωB97M-V": {"dipole_moment_D": 0.58, "mean_polarisability_Å³": 16.8}, "atoms_in_ωB97X-D3(BJ)_Å": "Al 0.000 0.000 0.000; C 1.454 1.267 -0.415; H 1.183 1.888 -1.287; H 1.683 1.944 0.423; H 2.378 0.719 -0.672; C -2.680 -2.027 -2.012; C -1.487 -2.192 -1.070; N -0.429 -1.201 -1.255; C 0.265 -1.258 -2.540; C 1.094 -2.526 -2.751; H -3.465 -2.762 -1.773; H -3.110 -1.017 -1.917; H -2.399 -2.178 -3.066; H -1.843 -2.113 -0.028; H -1.083 -3.218 -1.170; H 0.933 -0.384 -2.607; H -0.452 -1.148 -3.375; H 1.833 -2.644 -1.941; H 0.466 -3.430 -2.769; H 1.635 -2.481 -3.710", "run_times": ["ωB97X-D3(BJ) relaxations of a neutral species, with its vibrations, and its single points in four functionals and with spin–orbit coupling, and its ions at that structure, its Hartree–Fock orbitals and its dipole in small fields, in PySCF (20 atoms): 861 s on 8 vCPUs (AMD EPYC).", "ωB97X-D3(BJ) single points of a neutral and its cation, with the neutral's Hartree–Fock orbitals and G0W0 levels, in PySCF (20 atoms): 172 s on 8 vCPUs (Intel Xeon)."]}